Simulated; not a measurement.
{"series": "C crossing amorphous mononitrides", "what_changes": "the metal", "about": "These values are gathered from the members' own records, and the series may have further members that aren't given here. A pair of members is compared in the methods that have both. The methods disagree on it if two put it in opposite orders, each by more than any stated margin, and it's otherwise too close to tell if one is within that margin. Signs are counted likewise. A percentage is null where the mean size is within the margin. Agreement between methods doesn't show that they're right.", "quantities": [{"quantity": "the solution energy at a cell's lowest site, from the element's gas (or diamond, or α-boron), in eV", "methods_and_checks": ["Plane-wave PAW DFT in VASP 6.6.1, as means over periodic cells of 100 to 120 atoms that learned potentials quenched. The learned potential PET-MAD-S 1.6 mapped the guest's sites and hops. r²SCAN chose among them, and relaxed the lowest site and the highest saddle. PBEsol and RPBE are single points on those structures, scaled to their own volumes of the host, and may themselves prefer others. No value includes vibrations, and the search can miss a lower site or chain. Between the cells of one glass, the activation energy of diffusion has a standard deviation of about 15%. The solution energy's is 0.06 eV for H in alloys and 0.2 eV in nitrides and carbides (of a typical 0.4 eV), 0.2 to 0.3 eV for N, O and F (about 10%), 0.3 to 0.4 eV for B, C and Cl (35 to 50%), and 0.2, 0.45 and 0.7 eV for He, S and Ar (about 20%). Br's is 0.7 eV, as large as its typical value. A smaller difference between two hosts may be chance. This sort of case hasn't been checked against measurements. For H in metallic glasses, the same calculation mostly gave barriers that were too high, by 30 to 80%, and too low a D."], "members": [{"member": "amorphous TiN", "note": "The mean activation energies are over only 1 of the 2 cells. Its record lists doubts.", "r²SCAN": -0.71, "PBEsol": -0.35, "RPBE": -0.47}, {"member": "amorphous MoN", "note": "The mean activation energies are over only 2 of the 3 cells. Its record lists doubts.", "r²SCAN": 0.14, "PBEsol": 0.11, "RPBE": 0.21}, {"member": "amorphous TaN", "note": "The mean activation energies are over only 2 of the 3 cells. Its record lists doubts.", "r²SCAN": -0.99, "PBEsol": -0.87, "RPBE": -0.86}, {"member": "amorphous WN", "note": "Its record lists doubts.", "r²SCAN": 0.01, "PBEsol": 0.12, "RPBE": 0.06}], "agreement": {"margin": 0.05, "all methods": {"on_each_member's_sign": {"agree": 3, "disagree": 0, "too_close_to_tell": 1}, "on_each_pair's_order": {"agree": 5, "disagree": 0, "too_close_to_tell": 1}}, "PBEsol against r²SCAN": {"on_each_member's_sign": {"agree": 3, "disagree": 0, "too_close_to_tell": 1}, "on_each_pair's_order": {"agree": 5, "disagree": 0, "too_close_to_tell": 1}, "mean_difference": 0.14, "mean_absolute_difference_as_percent_of_the_mean_size": 33.5, "mean_absolute_difference_in_changes_between_members_as_percent_of_their_mean_size": 28.7}, "RPBE against r²SCAN": {"on_each_member's_sign": {"agree": 3, "disagree": 0, "too_close_to_tell": 1}, "on_each_pair's_order": {"agree": 6, "disagree": 0}, "mean_difference": 0.122, "mean_absolute_difference_as_percent_of_the_mean_size": 26.5, "mean_absolute_difference_in_changes_between_members_as_percent_of_their_mean_size": 15.3}}}, {"quantity": "the activation energy of permeation: the highest saddle on the lowest endless chain, from the element's gas (or diamond, or α-boron), in eV", "methods_and_checks": ["Plane-wave PAW DFT in VASP 6.6.1, as means over periodic cells of 100 to 120 atoms that learned potentials quenched. The learned potential PET-MAD-S 1.6 mapped the guest's sites and hops. r²SCAN chose among them, and relaxed the lowest site and the highest saddle. PBEsol and RPBE are single points on those structures, scaled to their own volumes of the host, and may themselves prefer others. No value includes vibrations, and the search can miss a lower site or chain. Between the cells of one glass, the activation energy of diffusion has a standard deviation of about 15%. The solution energy's is 0.06 eV for H in alloys and 0.2 eV in nitrides and carbides (of a typical 0.4 eV), 0.2 to 0.3 eV for N, O and F (about 10%), 0.3 to 0.4 eV for B, C and Cl (35 to 50%), and 0.2, 0.45 and 0.7 eV for He, S and Ar (about 20%). Br's is 0.7 eV, as large as its typical value. A smaller difference between two hosts may be chance. This sort of case hasn't been checked against measurements. For H in metallic glasses, the same calculation mostly gave barriers that were too high, by 30 to 80%, and too low a D."], "members": [{"member": "amorphous TiN", "note": "The mean activation energies are over only 1 of the 2 cells. Its record lists doubts.", "r²SCAN": 3.28, "PBEsol": 3.34, "RPBE": 3.05}, {"member": "amorphous MoN", "note": "The mean activation energies are over only 2 of the 3 cells. Its record lists doubts.", "r²SCAN": 3.15, "PBEsol": 2.97, "RPBE": 3.03}, {"member": "amorphous TaN", "note": "The mean activation energies are over only 2 of the 3 cells. Its record lists doubts.", "r²SCAN": 3.42, "PBEsol": 3.32, "RPBE": 3.23}, {"member": "amorphous WN", "note": "Its record lists doubts.", "r²SCAN": 3.52, "PBEsol": 3.35, "RPBE": 3.21}], "agreement": {"margin": 0.05, "all methods": {"on_each_member's_sign": {"agree": 4, "disagree": 0}, "on_each_pair's_order": {"agree": 2, "disagree": 0, "too_close_to_tell": 4}}, "PBEsol against r²SCAN": {"on_each_member's_sign": {"agree": 4, "disagree": 0}, "on_each_pair's_order": {"agree": 3, "disagree": 0, "too_close_to_tell": 3}, "mean_difference": -0.0975, "mean_absolute_difference_as_percent_of_the_mean_size": 3.8, "mean_absolute_difference_in_changes_between_members_as_percent_of_their_mean_size": 63.2}, "RPBE against r²SCAN": {"on_each_member's_sign": {"agree": 4, "disagree": 0}, "on_each_pair's_order": {"agree": 4, "disagree": 0, "too_close_to_tell": 2}, "mean_difference": -0.213, "mean_absolute_difference_as_percent_of_the_mean_size": 6.4, "mean_absolute_difference_in_changes_between_members_as_percent_of_their_mean_size": 48.8}}}, {"quantity": "the activation energy of diffusion: the highest saddle on the lowest endless chain, over the lowest site, in eV", "methods_and_checks": ["Plane-wave PAW DFT in VASP 6.6.1, as means over periodic cells of 100 to 120 atoms that learned potentials quenched. The learned potential PET-MAD-S 1.6 mapped the guest's sites and hops. r²SCAN chose among them, and relaxed the lowest site and the highest saddle. PBEsol and RPBE are single points on those structures, scaled to their own volumes of the host, and may themselves prefer others. No value includes vibrations, and the search can miss a lower site or chain. Between the cells of one glass, the activation energy of diffusion has a standard deviation of about 15%. The solution energy's is 0.06 eV for H in alloys and 0.2 eV in nitrides and carbides (of a typical 0.4 eV), 0.2 to 0.3 eV for N, O and F (about 10%), 0.3 to 0.4 eV for B, C and Cl (35 to 50%), and 0.2, 0.45 and 0.7 eV for He, S and Ar (about 20%). Br's is 0.7 eV, as large as its typical value. A smaller difference between two hosts may be chance. This sort of case hasn't been checked against measurements. For H in metallic glasses, the same calculation mostly gave barriers that were too high, by 30 to 80%, and too low a D."], "members": [{"member": "amorphous TiN", "note": "The mean activation energies are over only 1 of the 2 cells. Its record lists doubts.", "r²SCAN": 3.93, "PBEsol": 3.47, "RPBE": 3.32}, {"member": "amorphous MoN", "note": "The mean activation energies are over only 2 of the 3 cells. Its record lists doubts.", "r²SCAN": 3.18, "PBEsol": 3.05, "RPBE": 2.99}, {"member": "amorphous TaN", "note": "The mean activation energies are over only 2 of the 3 cells. Its record lists doubts.", "r²SCAN": 4.28, "PBEsol": 4.06, "RPBE": 3.98}, {"member": "amorphous WN", "note": "Its record lists doubts.", "r²SCAN": 3.51, "PBEsol": 3.24, "RPBE": 3.15}], "agreement": {"margin": 0.05, "all methods": {"on_each_member's_sign": {"agree": 4, "disagree": 0}, "on_each_pair's_order": {"agree": 6, "disagree": 0}}, "PBEsol against r²SCAN": {"on_each_member's_sign": {"agree": 4, "disagree": 0}, "on_each_pair's_order": {"agree": 6, "disagree": 0}, "mean_difference": -0.27, "mean_absolute_difference_as_percent_of_the_mean_size": 7.2, "mean_absolute_difference_in_changes_between_members_as_percent_of_their_mean_size": 28.0}, "RPBE against r²SCAN": {"on_each_member's_sign": {"agree": 4, "disagree": 0}, "on_each_pair's_order": {"agree": 6, "disagree": 0}, "mean_difference": -0.365, "mean_absolute_difference_as_percent_of_the_mean_size": 9.8, "mean_absolute_difference_in_changes_between_members_as_percent_of_their_mean_size": 35.5}}}]}